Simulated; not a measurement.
{"series": "Guests put into the same voids of amorphous Hf₄₁Si₁₁N₄₈, in which only the guest changes", "guest": "Pd", "host": "amorphous Hf₄₁Si₁₁N₄₈", "what": "One extra Pd atom, put in turn into each cell's roomiest void and the roomiest that lies 4.5 Å or more from that, and the lowest way that was found out of the place in which it comes to rest. That can be the site of a host atom, which it has pushed away. These are single hops, often uphill or with neighbours moving too, and not a path across the film.", "method": "Plane-wave PAW DFT in our DFT code, in neutral cells at the host's own lattice, with a Gaussian smearing of 0.1 eV and no vibrational terms. r²SCAN relaxed the atoms to about 0.025 eV/Å, and ran climbing-image elastic bands to 0.06, at the one k-point (¼, ¼, ¼) and without the program's default test that a top has only one unstable direction. Its energies are single points with a search for lower electronic states, on a shifted 2×2×2 mesh, with a smooth cutoff centred on 510 eV, and are extrapolated to no smearing. PBEsol and RPBE have the same structures, scaled to the host's volume in that functional, with no relaxation or search of their own, so a very low barrier can come out negative. They start from r²SCAN's state, or for a foreign guest from V to Ni afresh, with a moment on it.", "search": "The learned potential PET-MAD-S 1.6 let the guest fall, up to six times, to any lower state that it found within 2 Å or behind a barrier under 0.3 eV. It then pulled it in up to 16 directions until it rested in a well 2 Å or more away, and relaxed up to six of those paths. r²SCAN ran up to four of the lowest. From r²SCAN's start, another learned potential then made bands to up to 32 points around the guest, and r²SCAN ran up to three of the lowest. Where r²SCAN met a lower start, both searches proposed again from there, for up to six rounds in all. r²SCAN's lowest band from the last start that moves the guest 1.8 Å or more is given, with any that ends in a well preferred.", "definitions": "The solution energy is the cell's with the guest, less the host's and that of an atom of the guest's element. Where the host relaxed to a lower state once the guest was taken out, that state is the reference (host_settled_by_eV). The barrier is the path's top over its start, and the top over the element is the sum of those two. Any settling of the glass along the path counts in its top and end. An element's reference is its crystal, relaxed in each functional: face-centred cubic Pd (μB an atom: 0.4 in r²SCAN, 0.2 in PBEsol, 0.4 in RPBE, though the real metal is no magnet). A rate is (kT/h) exp(−barrier/kT), with that prefactor assumed, for a guest that is already at the start. It ignores the hop back, and so is no rate of diffusion. Neighbours lie within 0.45 Å of the sum of the two covalent radii. Charges and volumes are Bader's, and are null where the program warned of unstable basins at or beside the guest, and for Be, whose charges proved erratic. Moments are Hirshfeld's, and in a host that is otherwise no magnet a small one on the cell alone may be an artefact. atoms_near lists those within 3.6 Å of the guest, by their x, y and z from it in Å. band is at the one k-point, and gives each image's distance of the guest from its start in Å, and its energy in eV. Of the other bands, an unfinished one was usually stopped as too high, so its top is no saddle, and one to no well ends under 0.05 eV below its top. band's_warnings are the program's own codes. estimated_change_at_a_relaxed_volume_eV comes from the pressures and the bulk modulus, and isn't included in any value.", "lab_check": "This missed its check. It rests on three loose measurements of Cu's activation energy, with a mark of 25% on average. The last probably includes the energy of solution, and our mean top over the element is 58% under it. We found no value that we could use for amorphous Ta–N, Ta–Si–N, Ti–Si–N, W–N or a carbide. In 32 scored cases in metallic glasses the same barrier was on average 53% off, and too low in all. So these single hops' barriers and rates shouldn't be taken for those of long-range diffusion. No solution energy was checked.", "known_errors": "Sites differ, so in nitrides and carbides a case's mean solution energy has a standard error of about 0.24 eV (34% of its typical size), and its mean barrier one of 0.23 eV (18%). In other hosts those are 0.16 eV (26%) and 0.18 eV (16%). A missed path leaves a barrier too high, and a missed site leaves a solution energy too high and usually its barrier too low. A settling of the glass that no run exposed counts as binding, and leaves a solution energy too low. The later rounds of the search lowered the first round's top by over 0.1 eV in 161 of 791 voids. In 5% of hops the motion across the top is chiefly the host's, so the barrier of the guest's own step may differ. In 15 cases, a search twice as hard from another seed moved 90 solution energies by a mean of 0.24 eV (31% of their mean size): 22 down and 14 up by over 0.1 eV, and at worst by 2.0. It moved 88 barriers by a mean of 0.29 eV (22% of their mean size): 22 down and 24 up by over 0.1 eV, and at worst by 2.5. It moved those 15 cases' mean barriers by a mean of 0.16 eV (12% of their mean size). Going from the one k-point to the mesh moved 1309 barriers of voids and vacancies by a mean of 0.05 eV (5% of their mean size), and a 3×3×3 mesh then moved 16 voids' barriers by a mean of 0.02 eV (1% of their mean size). VASP's r²SCAN, on the same structures, differed from 23 barriers by a mean of 0.005 eV (0.5% of their mean size). The test of a top's order left 13 voids' barriers unchanged, 12 of them in metallic glasses. Three more, in trial cells of nitrides, gave no comparison, as the repeat found a lower start. No larger cell was tried.", "the_host": {"cells": "3 periodic cells with no surface, chosen from four or five for a low energy and no strong Bragg peak, though so small a cell can be partly ordered or demixed. Learned potentials quenched them from the melt (NEP89, under 1 GPa, at about 600 K/ps; PET-MAD-S 1.6 at about 300 K/ps), with springs to keep hot anions from pairing. The learned PET-MAD-S 1.6 annealed each briefly and kept whichever of 430 or more local disturbances, swaps of unlike atoms among them, lowered it, and r²SCAN relaxed it to about zero stress. Such a glass can still settle further, and a deposited film can be more porous, less pure or crystalline.", "atoms_in_a_cell": {"Hf": 46, "N": 54, "Si": 12}, "in_r²SCAN_without_spin": {"density_g_cm3": 9.89, "one_cell's_rough_bulk_modulus_GPa": 170, "states_at_the_Fermi_level_per_eV_and_atom": 0.15, "mean_Bader_charges_e": {"Hf": 2.19, "N": -1.85, "Si": -0.09}}}, "over_the_voids": {"solution_energy_eV": {"count": 6, "mean": {"PBEsol": -0.61, "RPBE": -0.36}, "r²SCAN's_range": [-1.41, 0.45], "r²SCAN's_standard_error": 0.3, "methods'_agreement_beyond_0.05_eV": {"on_each_member's_sign": {"agree": 5, "disagree": 0, "too_close_to_tell": 1}, "on_each_pair's_order": {"agree": 15, "disagree": 0}}}, "barrier_eV": {"count": 6, "mean": {"r²SCAN": 1.46, "PBEsol": 1.37, "RPBE": 1.34}, "r²SCAN's_range": [0.61], "r²SCAN's_standard_error": 0.31, "methods'_agreement_beyond_0.05_eV": {"on_each_member's_sign": {"agree": 6, "disagree": 0}, "on_each_pair's_order": {"agree": 14, "disagree": 1}}}, "top_over_the_element_eV": {"count": 6, "mean": {"r²SCAN": 0.95, "PBEsol": 0.76, "RPBE": 0.98}, "r²SCAN's_standard_error": 0.21, "methods'_agreement_beyond_0.05_eV": {"on_each_member's_sign": {"agree": 5, "disagree": 0, "too_close_to_tell": 1}, "on_each_pair's_order": {"agree": 9, "disagree": 3, "too_close_to_tell": 3}}}}, "voids": [{"cell": 1, "took_the_site_of_a_host_atom": "Si", "end_over_start_eV": {"PBEsol": 0.12, "RPBE": 0.23}, "log10_of_the_hop's_rate_per_s": {"100 °C": {"r²SCAN": -1.1, "PBEsol": 1.9, "RPBE": 0.2, "spread": 3.0}, "400 °C": {"r²SCAN": 5.4, "PBEsol": 7.0, "RPBE": 6.1, "spread": 1.6}}, "in_r²SCAN": {"start's_distance_from_the_void_Å": 2.4, "at_the_start": {"neighbours": {"Hf": {"count": 5, "shortest_Å": 2.83, "mean_Å": 3.1}, "N": {"count": 1, "shortest_Å": 2.15, "mean_Å": 2.15}, "Si": {"count": 3, "shortest_Å": 2.3, "mean_Å": 2.45}}, "charge_e": -0.83, "volume_Å³": 22.6, "moment_μB": 0.0}, "host_atoms_displaced_over_1_Å_at_the_start": {"Hf": 1, "Si": 3}, "rise_in_the_cell's_pressure_on_insertion_GPa": 0.75, "estimated_change_at_a_relaxed_volume_eV": {"solution_energy": -0.02, "barrier": 0.01}, "at_the_top": {"neighbours": {"Hf": {"count": 3, "shortest_Å": 2.63, "mean_Å": 2.94}, "N": {"count": 1, "shortest_Å": 2.37, "mean_Å": 2.37}, "Si": {"count": 2, "shortest_Å": 2.38, "mean_Å": 2.44}}, "charge_e": -0.53, "volume_Å³": 20.3, "moment_μB": 0.0}, "moving_most_across_the_top": "the guest", "at_the_end": {"neighbours": {"Hf": {"count": 5, "shortest_Å": 2.7, "mean_Å": 3.0}, "Si": {"count": 3, "shortest_Å": 2.37, "mean_Å": 2.49}}, "charge_e": -0.94, "volume_Å³": 21.0, "moment_μB": 0.0}, "jump_Å": 2.91, "neighbours_left_behind": 6, "other_atoms_that_moved_over_1_Å": ["Si 1.8", "Si 1.7"], "band": [[0.0, 0.0], [0.0, 0.36], [0.0, 0.39], [0.1, 0.44], [0.2, 0.15], [0.1, 0.32], [0.4, 0.62], [1.3, 1.01], [1.9, 0.85], [2.6, 0.53], [2.9, 0.28]], "other_bands'_tops_eV": ["1.15", "1.15", "1.92 (unfinished)", "1.93 (unfinished)", "1.96 (unfinished)", "1.81 (unfinished)"], "moved_with_spin": false, "rise_in_the_cell's_pressure_from_start_to_top_GPa": -0.24}}, {"cell": 1, "took_the_site_of_a_host_atom": "Si", "solution_energy_eV": {"r²SCAN": -1.41, "PBEsol": -1.48, "RPBE": -1.27}, "barrier_eV": {"r²SCAN": 1.95, "PBEsol": 1.84, "RPBE": 1.85}, "top_over_the_element_eV": {"r²SCAN": 0.54, "PBEsol": 0.37, "RPBE": 0.57}, "end_over_start_eV": {"r²SCAN": 0.96, "RPBE": 0.96}, "log10_of_the_hop's_rate_per_s": {"100 °C": {"r²SCAN": -13.5, "PBEsol": -12.0, "RPBE": -12.1, "spread": 1.5}, "400 °C": {"r²SCAN": -1.5, "PBEsol": -0.7, "RPBE": -0.7, "spread": 0.8}}, "in_r²SCAN": {"start's_distance_from_the_void_Å": 2.6, "at_the_start": {"neighbours": {"Hf": {"count": 5, "shortest_Å": 2.75, "mean_Å": 2.94}, "Si": {"count": 3, "shortest_Å": 2.35, "mean_Å": 2.42}}, "charge_e": -1.55, "volume_Å³": 24.2, "moment_μB": 0.0, "atoms_near": "Si 0.37 1.14 -2.02; Si 1.90 -1.45 0.23; Si -0.50 -1.11 -2.19; Hf -2.45 1.17 -0.44; Hf 1.57 2.37 0.47; Hf -1.08 1.29 2.40; Hf 1.55 0.05 2.51; Hf -0.10 -2.92 1.28; N 0.69 2.29 2.44; N -0.43 -0.36 3.45"}, "host_atoms_displaced_over_1_Å_at_the_start": {"Si": 2}, "rise_in_the_cell's_pressure_on_insertion_GPa": 0.61, "estimated_change_at_a_relaxed_volume_eV": {"solution_energy": -0.01, "barrier": -0.02}, "at_the_top": {"neighbours": {"Hf": {"count": 5, "shortest_Å": 2.73, "mean_Å": 3.02}, "N": {"count": 1, "shortest_Å": 2.43, "mean_Å": 2.43}, "Si": {"count": 3, "shortest_Å": 2.26, "mean_Å": 2.49}}, "charge_e": -1.06, "volume_Å³": 21.4, "moment_μB": 0.0}, "moving_most_across_the_top": "the guest", "at_the_end": {"neighbours": {"Hf": {"count": 6, "shortest_Å": 2.74, "mean_Å": 3.01}, "Si": {"count": 3, "shortest_Å": 2.3, "mean_Å": 2.4}}, "charge_e": -1.52, "volume_Å³": 22.4, "moment_μB": 0.0}, "jump_Å": 2.13, "neighbours_left_behind": 4, "other_atoms_that_moved_over_1_Å": ["Si 2.2", "Si 1.6"], "band": [[0.0, 0.0], [0.2, 0.11], [0.6, 0.79], [0.8, 1.32], [1.1, 1.43], [1.5, 1.65], [1.8, 1.79], [1.8, 1.92], [1.9, 1.49], [2.1, 1.09], [2.1, 0.91]], "other_bands'_tops_eV": ["1.92", "2.47", "3.12 (unfinished)"], "moved_with_spin": false, "rise_in_the_cell's_pressure_from_start_to_top_GPa": 0.4}}, {"cell": 2, "solution_energy_eV": {"PBEsol": 0.01, "RPBE": 0.38}, "barrier_eV": {"PBEsol": 1.13, "RPBE": 0.76}, "top_over_the_element_eV": {"PBEsol": 1.14, "RPBE": 1.14}, "log10_of_the_hop's_rate_per_s": {"100 °C": {"r²SCAN": 1.2, "PBEsol": -2.3, "RPBE": 2.6, "spread": 4.9}, "400 °C": {"r²SCAN": 6.7, "PBEsol": 4.7, "RPBE": 7.5, "spread": 2.8}}, "in_r²SCAN": {"start's_distance_from_the_void_Å": 0.8, "at_the_start": {"neighbours": {"Hf": {"count": 8, "shortest_Å": 2.66, "mean_Å": 3.16}, "N": {"count": 3, "shortest_Å": 2.17, "mean_Å": 2.25}}, "charge_e": -0.2, "volume_Å³": 20.9, "moment_μB": 0.0, "atoms_near": "N -1.49 0.91 -1.29; N 1.29 -1.05 1.55; N 1.83 1.02 -0.96; Hf -2.63 -0.02 0.38; Hf 0.91 2.60 0.42; Hf 2.79 -0.03 0.56; Hf -0.45 -1.49 2.78; Hf 0.48 1.59 -2.72; N -2.61 -1.77 -0.56; N 1.98 1.63 2.03; N -2.37 -0.37 2.39; N -0.33 -3.14 1.23; Hf -2.04 -0.62 -2.77; Hf 0.88 -1.87 -2.90; Hf 1.70 -3.06 0.70; N -0.10 -0.18 -3.59"}, "host_atoms_displaced_over_1_Å_at_the_start": {}, "rise_in_the_cell's_pressure_on_insertion_GPa": 0.32, "estimated_change_at_a_relaxed_volume_eV": {"solution_energy": 0.0, "barrier": -0.05}, "at_the_top": {"neighbours": {"Hf": {"count": 5, "shortest_Å": 2.5, "mean_Å": 2.82}, "N": {"count": 1, "shortest_Å": 2.41, "mean_Å": 2.41}}, "charge_e": -0.83, "volume_Å³": 25.5, "moment_μB": 0.0}, "moving_most_across_the_top": "the guest", "at_the_end": {"neighbours": {"Hf": {"count": 6, "shortest_Å": 2.7, "mean_Å": 2.94}, "N": {"count": 2, "shortest_Å": 2.14, "mean_Å": 2.15}}, "charge_e": -0.25, "volume_Å³": 21.4, "moment_μB": 0.0}, "jump_Å": 2.93, "neighbours_left_behind": 9, "other_atoms_that_moved_over_1_Å": [], "band": [[0.0, 0.0], [0.3, 0.22], [1.1, 0.2], [1.6, 0.65], [2.2, 0.87], [2.9, 0.37], [2.9, 0.71], [2.9, 0.64]], "band's_warnings": ["neb_end_point"], "other_bands'_tops_eV": ["0.87", "0.79 (to no well)", "2.03 (unfinished)"], "moved_with_spin": false, "rise_in_the_cell's_pressure_from_start_to_top_GPa": 0.95}}, {"cell": 2, "solution_energy_eV": {"r²SCAN": 0.45, "RPBE": 0.6}, "barrier_eV": {"r²SCAN": 0.61, "PBEsol": 0.62, "RPBE": 0.53}, "top_over_the_element_eV": {"PBEsol": 1.14, "RPBE": 1.14}, "end_over_start_eV": {"r²SCAN": -0.26, "PBEsol": -0.5, "RPBE": -0.23}, "log10_of_the_hop's_rate_per_s": {"100 °C": {"r²SCAN": 4.7, "PBEsol": 4.5, "RPBE": 5.7, "spread": 1.2}, "400 °C": {"r²SCAN": 8.6, "PBEsol": 8.5, "RPBE": 9.2, "spread": 0.7}}, "in_r²SCAN": {"start's_distance_from_the_void_Å": 1.3, "at_the_start": {"neighbours": {"Hf": {"count": 7, "shortest_Å": 2.7, "mean_Å": 2.95}, "N": {"count": 1, "shortest_Å": 2.33, "mean_Å": 2.33}}, "charge_e": -0.91, "volume_Å³": 23.9, "moment_μB": 0.0, "atoms_near": "N 1.69 1.45 0.69; Hf 2.57 0.19 -0.82; Hf -1.15 -2.29 -0.89; N -0.36 0.50 2.67; Hf -0.27 2.31 1.59; Hf 1.66 -0.16 2.32; Hf -2.95 0.73 -0.15; Hf -1.51 -1.46 2.22; N -2.60 -0.77 -1.54; N -1.89 2.48 0.24; N -0.68 -2.89 1.03; N 0.06 -1.39 -2.85; N -0.88 1.87 -2.69; Hf -1.53 -0.10 -3.13; N 2.00 1.10 -2.78; N -3.26 -0.47 1.45"}, "host_atoms_displaced_over_1_Å_at_the_start": {}, "rise_in_the_cell's_pressure_on_insertion_GPa": 0.94, "estimated_change_at_a_relaxed_volume_eV": {"solution_energy": -0.03, "barrier": -0.02}, "at_the_top": {"neighbours": {"Hf": {"count": 5, "shortest_Å": 2.5, "mean_Å": 2.82}, "N": {"count": 1, "shortest_Å": 2.41, "mean_Å": 2.41}}, "charge_e": -0.84, "volume_Å³": 25.5, "moment_μB": 0.0}, "moving_most_across_the_top": "the guest", "at_the_end": {"neighbours": {"Hf": {"count": 8, "shortest_Å": 2.66, "mean_Å": 3.16}, "N": {"count": 3, "shortest_Å": 2.17, "mean_Å": 2.25}}, "charge_e": -0.2, "volume_Å³": 20.9, "moment_μB": 0.0}, "jump_Å": 3.15, "neighbours_left_behind": 6, "other_atoms_that_moved_over_1_Å": [], "band": [[0.0, 0.0], [0.5, 0.26], [1.2, 0.59], [1.8, 0.46], [2.3, 0.23], [2.7, -0.11], [3.0, -0.13], [3.1, -0.06], [3.1, -0.28]], "other_bands'_tops_eV": ["0.59", "0.59", "0.99 (unfinished)", "0.99 (unfinished)", "1.56 (unfinished)", "1.88 (unfinished)"], "moved_with_spin": false, "rise_in_the_cell's_pressure_from_start_to_top_GPa": 0.33}}, {"cell": 3, "solution_energy_eV": {"r²SCAN": -0.4, "PBEsol": -0.5, "RPBE": -0.27}, "barrier_eV": {"r²SCAN": 1.7, "PBEsol": 1.62, "RPBE": 1.5}, "top_over_the_element_eV": {"r²SCAN": 1.3, "PBEsol": 1.12, "RPBE": 1.23}, "end_over_start_eV": {"r²SCAN": 0.8, "RPBE": 0.57}, "log10_of_the_hop's_rate_per_s": {"100 °C": {"r²SCAN": -10.1, "PBEsol": -9.0, "RPBE": -7.4, "spread": 2.7}, "400 °C": {"r²SCAN": 0.4, "PBEsol": 1.0, "RPBE": 1.9, "spread": 1.5}}, "host_settled_by_eV": {"r²SCAN": 0.12}, "in_r²SCAN": {"start's_distance_from_the_void_Å": 0.4, "at_the_start": {"neighbours": {"Hf": {"count": 7, "shortest_Å": 2.67, "mean_Å": 3.06}, "N": {"count": 1, "shortest_Å": 2.17, "mean_Å": 2.17}, "Si": {"count": 1, "shortest_Å": 2.45, "mean_Å": 2.45}}, "charge_e": -0.67, "volume_Å³": 21.4, "moment_μB": 0.0, "atoms_near": "N -2.09 -0.24 0.52; Si 2.15 0.39 -1.12; Hf 0.74 2.57 -0.03; N 1.46 -0.85 -2.21; Hf -1.38 0.05 2.46; N 1.82 -2.06 1.19; Hf -2.12 -2.10 -0.34; Hf 2.58 0.02 1.63; N -0.38 -2.69 -1.44; Hf 1.79 -2.43 -0.80; Hf -0.67 -1.20 -2.98; N -0.59 1.98 2.72; Hf -3.17 1.00 -0.87; N 2.26 2.24 1.40; N -2.60 -0.68 -2.26; N 0.16 -1.03 3.42"}, "host_atoms_displaced_over_1_Å_at_the_start": {}, "rise_in_the_cell's_pressure_on_insertion_GPa": 0.36, "estimated_change_at_a_relaxed_volume_eV": {"solution_energy": 0.0, "barrier": -0.02}, "at_the_top": {"neighbours": {"Hf": {"count": 6, "shortest_Å": 2.52, "mean_Å": 3.07}, "N": {"count": 1, "shortest_Å": 2.06, "mean_Å": 2.06}, "Si": {"count": 1, "shortest_Å": 2.48, "mean_Å": 2.48}}, "charge_e": -0.88, "volume_Å³": 23.5, "moment_μB": 0.0, "atoms_near": "N -0.29 -1.63 -1.23; Si 2.25 -0.72 -0.77; Hf -0.59 2.05 1.34; Hf 1.02 2.18 -1.67; Hf 0.43 -2.94 0.21; Hf 1.29 -0.37 2.66; Si -1.81 1.88 -1.43; N 0.34 -2.38 2.19; N -2.35 0.43 -2.31; N 1.08 1.87 2.64; N 0.70 0.69 -3.28; Hf 0.82 -1.80 -2.88; N 0.57 3.45 0.22; Hf -2.17 -1.91 -1.98"}, "moving_most_across_the_top": "Si, 2.5 Å from the guest", "at_the_end": {"neighbours": {"Hf": {"count": 8, "shortest_Å": 2.67, "mean_Å": 3.13}, "N": {"count": 1, "shortest_Å": 2.35, "mean_Å": 2.35}, "Si": {"count": 1, "shortest_Å": 2.39, "mean_Å": 2.39}}, "charge_e": -1.14, "volume_Å³": 25.1, "moment_μB": 0.0}, "jump_Å": 3.01, "neighbours_left_behind": 5, "other_atoms_that_moved_over_1_Å": ["Si 2.8"], "band": [[0.0, 0.0], [0.1, 0.08], [0.3, 0.29], [0.6, 0.66], [1.0, 1.12], [1.3, 1.32], [1.6, 1.51], [1.9, 1.7], [2.3, 1.48], [2.7, 0.98], [3.0, 0.76]], "other_bands'_tops_eV": ["1.81", "2.18 (unfinished)", "2.67 (unfinished)"], "moved_with_spin": false, "rise_in_the_cell's_pressure_from_start_to_top_GPa": 0.74}}, {"cell": 3, "solution_energy_eV": {"r²SCAN": -1.01, "PBEsol": -1.37, "RPBE": -0.83}, "end_over_start_eV": {"PBEsol": 1.72, "RPBE": 1.88}, "log10_of_the_hop's_rate_per_s": {"100 °C": {"r²SCAN": -22.1, "PBEsol": -16.8, "RPBE": -20.4, "spread": 5.3}, "400 °C": {"r²SCAN": -6.2, "PBEsol": -3.3, "RPBE": -5.3, "spread": 2.9}}, "in_r²SCAN": {"start's_distance_from_the_void_Å": 1.7, "at_the_start": {"neighbours": {"Hf": {"count": 6, "shortest_Å": 2.74, "mean_Å": 3.1}, "N": {"count": 1, "shortest_Å": 2.26, "mean_Å": 2.26}, "Si": {"count": 2, "shortest_Å": 2.39, "mean_Å": 2.42}}, "charge_e": -0.87, "volume_Å³": 21.4, "moment_μB": 0.0}, "host_atoms_displaced_over_1_Å_at_the_start": {"Hf": 1, "Si": 1}, "rise_in_the_cell's_pressure_on_insertion_GPa": 0.19, "estimated_change_at_a_relaxed_volume_eV": {"solution_energy": 0.0, "barrier": 0.0}, "at_the_top": {"neighbours": {"Hf": {"count": 6, "shortest_Å": 2.52, "mean_Å": 3.02}, "N": {"count": 2, "shortest_Å": 2.12, "mean_Å": 2.31}, "Si": {"count": 1, "shortest_Å": 2.85, "mean_Å": 2.85}}, "charge_e": -0.24, "volume_Å³": 19.4, "moment_μB": 0.0}, "moving_most_across_the_top": "the guest", "at_the_end": {"neighbours": {"Hf": {"count": 5, "shortest_Å": 2.6, "mean_Å": 2.74}, "N": {"count": 2, "shortest_Å": 2.22, "mean_Å": 2.22}, "Si": {"count": 1, "shortest_Å": 2.28, "mean_Å": 2.28}}, "charge_e": -0.59, "volume_Å³": 18.8, "moment_μB": 0.0}, "jump_Å": 4.05, "neighbours_left_behind": 6, "other_atoms_that_moved_over_1_Å": [], "band": [[0.0, 0.0], [0.5, 0.54], [1.0, 1.49], [1.8, 1.67], [1.8, 2.2], [1.8, 2.08], [2.2, 2.32], [2.7, 2.66], [3.3, 2.43], [3.8, 2.32], [4.0, 2.01]], "other_bands'_tops_eV": ["2.66", "2.91", "3.02 (unfinished)", "3.10 (unfinished)", "3.34 (unfinished)", "3.84 (unfinished)"], "moved_with_spin": false, "rise_in_the_cell's_pressure_from_start_to_top_GPa": -0.43}}], "run_times": ["a search for paths on the learned potential PET-MAD-S 1.6 (113 atoms): 2,665 s on 16 vCPUs (Intel Xeon).", "r²SCAN relaxations and elastic bands in our DFT code, for a guest in a void, 19 runs (113 atoms): 37 to 107 s each on one H100.", "searches for saddles and their ends with a learned potential, and not DFT, 9 runs (113 atoms): 17 to 114 s each on one shared H100.", "a search for paths on the learned potential PET-MAD-S 1.6, 4 runs (113 atoms): 926 to 1,663 s each on 4 vCPUs (AMD EPYC, Intel Xeon).", "searches for lower electronic states, and single points in r²SCAN, PBEsol and RPBE, in our DFT code, 10 runs (112 to 113 atoms): 42 to 150 s each on one H100.", "r²SCAN relaxation of an element's crystal in our DFT code (1 atoms): 9 s on 8 vCPUs (AMD EPYC).", "PBEsol relaxation of an element's crystal in our DFT code (1 atoms): 9 s on 8 vCPUs (AMD EPYC).", "RPBE relaxation of an element's crystal in our DFT code (1 atoms): 8 s on 8 vCPUs (AMD EPYC)."]}